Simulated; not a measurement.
{"formula": "Y2Ga2Al", "space_group": "P4/mbm", "property": "orbital make-up of the electronic states", "method": {"name": "r²SCAN, with Löwdin's projections of the states", "program": "our DFT code", "known_error": "In our tests on 61 crystals, our DFT code and VASP agreed within 0.05 eV on a centre and 1 point on a share nine times in ten, but another choice of orbitals often changes a share by 10 to 60% of itself, and typically moves a centre by 0.1 eV, or by 0.3 for an early metal's d and 0.7 for a metal's p."}, "notes": ["Our DFT code projects the states on free atoms' orbitals, made orthogonal by Löwdin's method, and our own script averages over energy, so counts and shares are approximate.", "A shell's centre is the mean energy of the middle 80% of its filled states, over all its element's atoms, and its marks are the means around their 10% and 90% points. Its count includes its share of the bonds, so a formally empty shell has one too.", "Energies are from the Fermi level, and states are counted down to −17 eV. A shell may have gaps between its marks, so its centre is a mean and needn't be a level. Weight in a distant band can pull a mark far out, and the centre too.", "Densities of states are of both spins, and are converged to about 5%, except beside narrow peaks and in dips. Those at the Fermi level are averaged over about 0.1 eV, so beside a steep edge they take in its tail.", "The rest of the states lies in shells that aren't named, such as most elements' outer s, or in no orbital, as between the atoms. Most metals' empty p shells aren't projected on, so their neighbours' counts and shares take in part of that weight.", "The d shell of Y is wide enough to take in part of the neighbours' states, so its weight in the filled states and at the Fermi level can be too high."], "values": {"filled_shells": {"Y 4d": {"electrons_per_atom": 2.0, "centre_eV": -1.89, "lower_mark_eV": -6.1, "upper_mark_eV": -0.4}, "Ga 4s": {"electrons_per_atom": 1.1, "centre_eV": -6.51, "lower_mark_eV": -8.5, "upper_mark_eV": -2.8}, "Ga 4p": {"electrons_per_atom": 2.3, "centre_eV": -2.3, "lower_mark_eV": -6.1, "upper_mark_eV": -0.6}, "Al 3p": {"electrons_per_atom": 2.2, "centre_eV": -2.56, "lower_mark_eV": -6.9, "upper_mark_eV": -0.7}}, "states_at_the_fermi_level_per_eV_per_atom": 0.54, "mean_states_per_eV_per_atom_in_ranges_from_the_fermi_level": {"−1.5 to 0 eV": 0.69, "−0.3 to 0 eV": 0.45, "0 to 0.3 eV": 0.45, "0 to 1.5 eV": 0.35}, "shares_at_the_fermi_level_percent": {"Y 4d": 56, "Ga 4p": 28, "Al 3p": 7, "Ga 4s": 2, "the rest": 7}, "states_at_the_fermi_level_per_eV_per_atom_of_its_element": {"Y 4d": 0.75, "Ga 4s": 0.033, "Ga 4p": 0.38, "Al 3p": 0.19}}, "structure": {"cell": {"a": 6.999, "c": 4.435}, "sites": [["Y", "4g", 0.1737, 0.6737, 0], ["Ga", "4h", 0.3714, 0.8714, 0.5], ["Al", "2b", 0, 0, 0.5]], "relaxed_in": "r²SCAN", "starting_structure": "a calculated one from the Alexandria database"}, "ground_state": {"method": "r²SCAN", "program": "our DFT code", "energy_above_hull_meV_per_atom": 2, "magnetic_order": "none"}, "notes_on_the_results": {"notes": ["Within 1.5 eV of the Fermi level the density of states, per eV and atom and averaged over about 0.1 eV, is highest (1.28) at −0.90 eV. It stays above half of that from −1.33 to −0.68 eV. Within 1.5 eV of the Fermi level it is lowest (0.27) at +1.10 eV."]}, "run_times": {"this_property": ["Our DFT code, r²SCAN single point with density of states (10 atoms, 200 k-points, 1,500-point k-mesh for the density of states): 21 s on 16 vCPUs (Intel Xeon)."]}}